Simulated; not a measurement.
{"formula": "Ba2UMg2As4", "space_group": "C2/m", "property": "relaxed structure and formation energy", "method": {"name": "r²SCAN+rVV10", "program": "dft", "known_error": "On compounds of Pa to Cm in our tests, with or without rVV10, it missed over 50 measured formation enthalpies by 0.07 to 0.08 eV per atom and 147 volumes by 2.2% on average. Its competing phases and elements may have used any of our builds. Put on one zero, their energies agreed within 0.13 meV per atom in nine of ten, but about one magnetic run in fifty ended in another state."}, "notes": ["A learned potential took the relaxation's first steps, and DFT finished it. No distortion of lower symmetry was looked for, except any that an order of spins or orbitals brings, so the crystal may be unstable against one.", "The values with spin–orbit coupling rest on a further run, with no atom moved and the spins started along c. All the others leave it out. With Pa to Cm we haven't tested the coupling's effect on the formation energy against measurement, and it can differ much between functionals and between programs.", "The hull is built from a list of measured and predicted phases of these elements, in the same method. Most of those were relaxed by a learned potential and then loosely by DFT, which in a few left the potential's cell as it was.", "In our tests the cohesive energies of Th to Cm missed by up to 1 eV per atom.", "The states at the Fermi level are averaged over about 0.1 eV.", "A label such as As1 counts that element's sites, in the structure's order.", "Our list of phases has no other structure of this formula, so none was compared.", "A partly filled 5f shell has several states in r²SCAN, and a calculation can end in one that is up to 0.1 eV per atom above the lowest, with another gap and another ranking of the magnetic orders. In our tests, r²SCAN's volumes for metals with moments on uranium ran from 4% too small to 7% too large.", "The moments on uranium are the spins alone, without the orbital moment, which opposes the spin and is usually as large or larger. The real moments on uranium, and their order, may be quite different, and in many such metals they vanish.", "Uranium has no stable isotope, so this crystal is radioactive.", "r²SCAN+rVV10 can give a metal moments that are too large, or that the real one lacks, and can choose the wrong order."], "caution": "Some of these results are doubtful; see the notes after them.", "values": {"formation_energy_eV_per_atom": -1.181, "energy_above_hull_meV_per_atom": 14, "cohesive_energy_eV_per_atom": 4.11, "band_gap_eV": 0.0, "states_at_fermi_level_per_eV_per_atom": 0.21, "unenhanced_sommerfeld_coefficient_mJ_per_K2_per_mol_of_atoms": 0.49, "density_g_per_cm3": 5.78, "volume_Å3_per_atom": 27.49, "magnetic_order": "antiferromagnetic", "kind_of_order_is_decided_in_this_method": true, "net_moment_μB_per_formula_unit": 0.0, "formation_energy_with_spin_orbit_eV_per_atom": -1.183, "band_gap_with_spin_orbit_eV": 0.0, "states_at_fermi_level_with_spin_orbit_per_eV_per_atom": 0.24, "dimensions_of_bonding": 3, "is_polar": false, "nearest_neighbours_Å": {"Mg–As": 2.61, "U–As": 2.91, "Ba–As": 3.37}, "neighbours": {"Ba": "7 As (1 at 3.37, 2 at 3.42 and 4 at 3.50 Å)", "U": "6 As (4 at 2.91 and 2 at 3.07 Å) [UAs₆ octahedron, angles 84 to 96°]", "Mg": "4 As (3 at 2.61 and 1 at 2.73 Å) [MgAs₄ tetrahedron]", "As1": "3 Mg (2 at 2.61 and 1 at 2.73 Å), 1 U at 3.07 Å and 3 Ba (1 at 3.37 and 2 at 3.42 Å)", "As2": "1 Mg at 2.61 Å, 2 U at 2.91 Å and 4 Ba at 3.50 Å"}, "shortest_distances_of_other_pairs_Å": {"Mg–Mg": 3.16, "U–Mg": 3.53, "Ba–Mg": 3.74, "Ba–Ba": 3.92}, "lowest_mixture_of_other_formulas": [{"formula": "BaMg2As2", "space_group": "P-3m1", "share_of_atoms": 0.556, "formation_energy_eV_per_atom": -1.154, "structure_is_from": "the Materials Project"}, {"formula": "BaUAs2", "space_group": "R-3m", "share_of_atoms": 0.444, "formation_energy_eV_per_atom": -1.247, "structure_is_from": "Alexandria"}], "energy_above_that_mixture_meV_per_atom": 14}, "structure": {"cell": {"a": 15.74, "b": 4.336, "c": 7.675, "beta": 109.16}, "sites": [["Ba", "4i", 0.1312, 0, 0.5615], ["U", "2a", 0, 0, 0], ["Mg", "4i", 0.3238, 0, 0.0053], ["As", "4i", 0.2042, 0, 0.1952], ["As", "4i", 0.4868, 0, 0.2421]], "relaxed_in": "r²SCAN+rVV10", "before_relaxation": {"source": "a calculated one from the Alexandria database", "space_group": "C2/m", "cell": {"a": 15.785, "b": 4.37, "c": 7.739, "beta": 108.86}, "sites": [["Ba", "4i", 0.1314, 0, 0.565], ["U", "2a", 0, 0, 0], ["Mg", "4i", 0.3249, 0, 0.0059], ["As", "4i", 0.2025, 0, 0.1949], ["As", "4i", 0.4889, 0, 0.2413]]}}, "notes_on_the_results": {"notes": ["Through its 7 As, Ba shares faces with 3 Ba and 1 U, edges with 4 Ba, 1 U and 3 Mg, and corners with 6 U and 7 Mg. Through its 6 As, U shares faces with 2 Ba, edges with 2 Ba, 2 U and 4 Mg, and corners with 12 Ba and 2 Mg. Through its 4 As, Mg shares edges with 3 Ba, 2 U and 2 Mg, and corners with 7 Ba, 1 U and 2 Mg (Mg–As–Mg 112°).", "The formation energy is relative to bcc Ba, α-U, hcp Mg and grey As.", "It has no gap, as the valence and conduction bands overlap, by at least 0.47 eV. DFT can miss strong correlation in the 5f bands of uranium, so the real states at the Fermi level may be quite different.", "With spin–orbit coupling it has no gap, as the valence and conduction bands overlap by at least 0.41 eV. Without it there is none, as they overlap by at least 0.47 eV. The two overlaps come from different k-points, so a change in them needn't all be the coupling's."]}, "run_times": {"relaxation_and_ground_state": ["The learned potential PET-OMat, first guess at the structure, which DFT may not use (9 atoms): 6 s on 4 vCPUs (AMD EPYC).", "r²SCAN+rVV10 single point, 2 runs (9 atoms): 11 s (36 k-points, spin-polarised) and 28 s (128 k-points, light settings) on 4 vCPUs (Intel Xeon).", "r²SCAN+rVV10 single point, 9 runs (spin-polarised): from 9 s (9 atoms, 128 k-points, light settings) to 70 s (18 atoms, 216 k-points) on 16 vCPUs, summing to 4.2 min.", "r²SCAN+rVV10 relaxation (9 atoms, 160 k-points, spin-polarised, 7 steps): 3.4 min on 16 vCPUs (Intel Xeon).", "r²SCAN+rVV10 single point with band energies, 3 runs (18 atoms, 216 k-points, spin-polarised): from 38 s (bands at 15 k-points) to 89 s (bands at 156 k-points) on 16 vCPUs (Intel Xeon), summing to 3.0 min.", "r²SCAN+rVV10 single point with density of states (18 atoms, 48 k-points, 384-point k-mesh for the density of states, spin-polarised): 82 s on 16 vCPUs (Intel Xeon).", "r²SCAN+rVV10+SOC single point with density of states (18 atoms, 48 k-points, 384-point k-mesh for the density of states): 1.8 min on 16 vCPUs (AMD EPYC).", "r²SCAN+rVV10+SOC single point with band energies (18 atoms, 48 k-points, bands at 11 k-points): 2.9 min on 16 vCPUs (Intel Xeon).", "Together these used 4.5 vCPU-hours."]}}